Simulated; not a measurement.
{"property": "XPS core-level shifts at a defect", "host": "zinc-blende GaAs", "formula": "GaAs", "space_group": "F-43m", "defect": "Si on a site of As next to Si on a site of As", "symbol": "Si_As–Si_As(0)", "charge": 0, "series": ["Core-level shifts of the host's atoms around a guest on a site of As next to Si on a site of As in zinc-blende GaAs"], "method": "Every value is calculated by DFT, and not measured, in the plane-wave PAW program VASP 6.6.1. The cell has 216 sites, on a lattice from r²SCAN in our DFT code, with one mean-value k-point, a cutoff of 410 eV, a finer grid for the density than usual and the PAW files As_GW, Ga_GW and Si_GW. The Ga that gets a hole has Ga_d_GW instead, whose d shell is in the valence, both with the hole and without, but not in the relaxation or the table of atoms. The start is the lowest state of this charge in an earlier search of many sites, shapes and spins, in r²SCAN and HSE06. Its relaxation is in the meta-GGA r²SCAN, as a closed shell. That state's bonds, charges and core levels are used to choose at most three atoms, within 5.5 Å of the defect. On that structure, r²SCAN, the screened hybrid HSE06 and the GGA PBEsol give each one's binding energy as the difference of two total energies (ΔSCF), without and with a whole core hole. Its electron leaves the cell, the valence electrons relax, and the atoms and the other core electrons are held. The hole has no spin, and there is no spin–orbit coupling. Such an energy holds a constant of the PAW file, so only its shift is given, from a reference in the same supercell. Our own code aligns each cell with the perfect one by its far atoms' core levels, and takes out the potential of a charged defect's images, as Kumagai and Oba's point charges (Phys. Rev. B 89, 195205) in the crystal's calculated static permittivity. Bader charges are from critic2, with the smooth valence density summed in the whole density's basins, so they can differ from all-electron ones. The warm-ups start from neutral atoms' density, which in a charged cell draws a harmless warning from VASP's mixer (BRMIX).", "definitions": "A positive shift is to a higher binding energy. It's that between two peaks of one sample, with one Fermi level, in the limit of few defects. A defect that moves the Fermi level also moves all the peaks together, which isn't counted. A charged defect's own potential is counted, with no screening by free carriers or by a nearby defect of the other sign. The initial-state part is from the Kohn–Sham core level in the ground state, and the screening part is the rest, which is negative where the electrons screen the hole better than at the reference. The final state is the one that an SCF with a closed shell reached, and there are no satellites, widths or intensities. Few atoms lie beside a dilute defect, so a shift doesn't show that its peak could be seen. A small v is a vacancy.", "lab_check": "This method missed its lab check, whose mark was a mean miss of 25%. On 36 shifts of a host's atom with one or two known bonds changed, r²SCAN's mean miss was 0.63 eV, or 56% of the measured shifts' mean size (59% in HSE06 and 52% in PBEsol). Of the 34 that were measured at 0.3 eV or more, it gave 33 the right sign and 1 almost no shift, but it gave the smaller shift of Si–H in silicon the wrong sign. All are lines of O, C, Si, Ge or As, so no metal's line was checked, and none was measured at a lone defect in a bulk crystal. They are of the same bond at a surface, at an interface or in a film, where its strain, screening and charge differ. Our shift was too large in 13 of the 14 where our defect was charged (mostly O–H), and too small in 15 of the 22 where it was neutral. On 6 shifts between two forms of a guest, mostly in heavily doped or implanted samples, r²SCAN's mean miss was 2.55 eV (89%), with every sign right. Most of that miss is from two shifts in SiO₂ between forms of opposite charge, which it made about 2.5 times too large.", "known_error": "In our tests in r²SCAN, a cell about twice as large moved 35 shifts at 16 charged defects by a mean 0.02 eV (1.5% of their mean size) and at most 0.08, and 12 shifts at 6 neutral ones by a mean 0.04 eV (6%) and at most 0.15, at a deep defect in silicon. A cutoff of 600 eV with harder PAW files for the light elements moved 20 shifts by a mean 0.01 eV (0.7%). Like atoms' core levels in the perfect cells differ by up to 0.04 eV, and mostly by under 0.01, so a shift of under 0.1 eV means little. Searching 61 defects again, with three times the random moves, found a lower state at 7 of their 183 stable charges (4%).", "notes": ["In r²SCAN a triplet of Si_As–Si_As(0) lies 0.08 eV above the closed shell, at its structure, so the closed shell may not be the ground state.", "With one k-point, atoms that should be alike beside a deep defect in silicon can differ in their places and shifts, and the most shifted of them is the one given. This host's narrow gap probably gives it the same error.", "In our tests on a few gas molecules, the frozen core of this PAW file for Si made Si 2p shifts about 10% larger than all-electron ΔSCF's in PySCF with bonds to F or Cl, and about 20% with bonds to O.", "This PAW file for As freezes the shallow 3d shell that holds the hole, which can put its shifts off, above all beside O or F. "], "lines": [{"line": "Si 2p", "atom": "Si1", "which": "the defect's own Si", "neighbours_in_r²SCAN": "4 Ga at 2.38 to 2.45 Å", "Bader_charge_in_r²SCAN_e": -0.11, "against": "the line of Si_Ga(+1) in the same crystal", "no_value": {"r²SCAN": "With the core hole, holes spilt into the valence band."}}, {"line": "Ga 2p", "atom": "Ga9", "which": "the Ga whose bonds the defect changes most, or one of several such, which is on or near a site of its own, 2.4 Å from the nearest part of the defect", "neighbours_in_r²SCAN": "2 Si at 2.43 to 2.45 Å and 2 As at 2.45 Å", "Bader_charge_in_r²SCAN_e": 0.37, "against": "the line of Ga in the perfect crystal", "no_value": {"r²SCAN": "With the core hole, holes spilt into the valence band."}}, {"line": "As 3d", "atom": "As10", "which": "of the As at and around the defect, the one with the largest initial-state shift, which is on or near a site of its own, 4.0 Å from the nearest part of the defect", "neighbours_in_r²SCAN": "4 Ga at 2.43 to 2.47 Å", "Bader_charge_in_r²SCAN_e": -0.66, "against": "the line of As in the perfect crystal", "note": "With the hole the lowest empty level lies only 0.09 eV in r²SCAN, 0.17 eV in HSE06 and 0.07 eV in PBEsol above the highest filled one, at this k-point. So some charge may have fallen towards that hole, or another final state may lie close by, and this shift is less sure.", "shift_eV": {"r²SCAN": -0.23, "HSE06": -0.22, "PBEsol": -0.21}, "agreement_between_methods": "The three methods agree on the sign. They span 0.02 eV, or 9% of their mean size.", "parts_in_r²SCAN_eV": {"initial_state": -0.18, "screening": -0.05}, "alignment_and_images_included_in_r²SCAN_eV": -0.04, "reference_sites_in_r²SCAN": [{"neighbours": "4 Ga at 2.45 Å", "Bader_charge_e": -0.67}]}], "structure_in_r²SCAN": {"shape": "One Si lies on a 4-fold site of As, with 4 Ga at 2.38 to 2.45 Å. One Si lies on a 4-fold site of As, with 4 Ga at 2.38 to 2.43 Å. Those two atoms are 3.91 Å apart.", "largest_force_eV_per_Å": 0.03, "triplet_above_the_closed_shell_at_this_structure_and_k_point_eV": 0.08, "nearest_and_most_shifted_atoms": {"columns": "atom, x, y and z (Å from the defect's middle), Bader charge (e), and initial-state shift (eV; As 3d, Ga 2p and Si 2p) from its own site in the perfect crystal, or for one of the defect's own atoms from its reference. The initial-state shifts of Ga are rough here, with the d shell frozen, which has moved them by up to 0.6 eV, or more than their size", "rows": ["Si1 0.000 1.382 1.382 -0.11 -2.42", "Si2 0.001 -1.382 -1.382 -0.12 -2.42", "Ga3 1.355 -0.024 -2.784 +0.49 -0.50", "Ga4 1.354 2.775 0.014 +0.49 -0.50", "Ga5 1.353 0.016 2.781 +0.49 -0.50", "Ga6 1.354 -2.787 -0.021 +0.49 -0.50", "Ga7 -1.448 2.750 2.756 +0.50 -0.30", "Ga8 -1.449 -2.762 -2.757 +0.50 -0.28", "Ga9 -1.458 -0.010 -0.004 +0.37 -0.61", "As10 2.824 -1.436 1.434 -0.66 -0.18", "As11 2.830 1.433 -1.438 -0.66 -0.17", "As12 -2.868 1.413 -1.414 -0.66 -0.10", "As13 -0.017 4.246 -1.420 -0.66 -0.13", "As14 -0.016 1.417 -4.248 -0.66 -0.13", "As15 2.805 4.243 1.402 -0.65 -0.06", "As16 -0.040 4.215 4.217 -0.64 +0.03"]}, "references": {"Si_Ga(+1)": "One Si lies on a 4-fold site of Ga, with 4 As at 2.39 Å."}, "primitive_cell_Å": ["2.8340 -2.8341 0.0000", "-2.8340 0.0000 -2.8340", "2.8340 2.8341 0.0000"], "supercell_matrix": [[3, 6, 3], [3, 0, 3], [3, 0, -3]], "nearest_image_Å": 17}, "run_times": ["r²SCAN relaxation in VASP, with core levels and a triplet's single point, 2 runs (216 atoms): 1,169 to 2,231 s each on 16 vCPUs (AMD EPYC, Intel Xeon).", "r²SCAN relaxation of the perfect cell in VASP, with core levels (216 atoms): 655 s on 16 vCPUs (AMD EPYC).", "r²SCAN single point in VASP, and its Bader charges in critic2, 3 runs (216 atoms): 763 to 1,143 s each on 16 vCPUs (AMD EPYC, Intel Xeon).", "r²SCAN single points without a core hole and with each, in VASP, from a semilocal warm-up, 5 runs (216 atoms): 717 to 1,486 s each on 16 vCPUs (AMD EPYC, Intel Xeon).", "HSE06 single point without a core hole, in VASP, from a semilocal warm-up, 2 runs (216 atoms): 1,531 to 2,049 s each on 16 vCPUs (AMD EPYC).", "HSE06 single point with a core hole, in VASP, from a semilocal warm-up, 2 runs (216 atoms): 2,286 to 2,399 s each on 16 vCPUs (AMD EPYC).", "PBEsol single points without a core hole and with each, in VASP, from a semilocal warm-up, 2 runs (216 atoms): 564 to 735 s each on 16 vCPUs (AMD EPYC, Intel Xeon).", "PBEsol single point without a core hole, in VASP, from a semilocal warm-up (216 atoms): 140 s on 16 vCPUs (Intel Xeon)."]}